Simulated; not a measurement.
{"formula": "KTlGe2Cl6", "space_group": "C2/c", "property": "relaxed structure and formation energy", "method": {"name": "r²SCAN+rVV10", "program": "our DFT code"}, "notes": ["The values with spin–orbit coupling rest on a further run, with no atom moved. All the others leave it out. In our tests on six compounds, our DFT code and VASP differed by 0.01 eV per atom on average in the coupling's effect on the formation energy.", "The hull is built from a list of measured and predicted phases of these elements, in the same method. Most of those were relaxed by a learned potential and then loosely by DFT, which in a few left the potential's cell as it was.", "Without spin–orbit coupling, which lowers free atoms of Tl, Pb, Bi and Po, the cohesive energy is too high.", "A label such as Cl1 counts that element's sites, in the structure's order.", "The formation energy is relative to bcc K, hcp Tl, diamond Ge and Cl₂ molecules.", "Our list of phases has no other structure of this formula, so none was compared.", "Without spin–orbit coupling, the gap in r²SCAN+rVV10 of a halide of Tl or Pb is typically about 10% too narrow.", "With spin–orbit coupling a gap in r²SCAN+rVV10 is usually too narrow, so it needn't be nearer the real one than the gap without."], "caution": "Some of these results are doubtful; see the notes after them.", "structure": {"cell": {"a": 11.894, "b": 11.909, "c": 9.081, "beta": 116.12}, "sites": [["K", "4e", 0, 0.1231, 0.25], ["Tl", "4e", 0, 0.7076, 0.25], ["Ge", "8f", 0.1676, 0.4078, 0.2095], ["Cl", "8f", 0.1119, 0.0868, 0.6516], ["Cl", "8f", 0.1744, 0.2227, 0.1218], ["Cl", "8f", 0.1418, 0.362, 0.44]], "relaxed_in": "r²SCAN+rVV10", "before_relaxation": {"source": "a calculated one from the Alexandria database", "space_group": "C2/c", "cell": {"a": 11.992, "b": 13.614, "c": 10.063, "beta": 121.27}, "sites": [["K", "4e", 0, 0.1352, 0.25], ["Tl", "4e", 0, 0.7582, 0.25], ["Ge", "8f", 0.1565, 0.4168, 0.2062], ["Cl", "8f", 0.1133, 0.0622, 0.6717], ["Cl", "8f", 0.1646, 0.2519, 0.1297], ["Cl", "8f", 0.1648, 0.3761, 0.4366]]}}, "values": {"formation_energy_eV_per_atom": -1.288, "energy_above_hull_meV_per_atom": 34, "cohesive_energy_eV_per_atom": 3.22, "band_gap_eV": 3.43, "gap_is_direct": false, "least_direct_gap_eV": 3.46, "density_g_per_cm3": 3.46, "volume_Å3_per_atom": 28.87, "magnetic_order": "none", "formation_energy_with_spin_orbit_eV_per_atom": -1.269, "band_gap_with_spin_orbit_eV": 3.3, "least_direct_gap_with_spin_orbit_eV": 3.32, "dimensions_of_bonding": 3, "is_polar": false, "nearest_neighbours_Å": {"Ge–Cl": 2.31, "K–Cl": 3.03, "Tl–Cl": 3.1}, "neighbours": {"K": "10 Cl (8 at 3.03 to 3.37 and 2 at 3.94 Å)", "Tl": "6 Cl (2 at 3.10, 2 at 3.20 and 2 at 3.52 Å) [2 more Cl at 3.95 Å]", "Ge": "3 Cl (1 at 2.31 and 2 at 2.36 Å) [GeCl₃ trigonal pyramid]", "Cl1": "1 Ge at 2.36 Å, 1 Tl at 3.10 Å and 2 K at 3.14 and 3.31 Å", "Cl2": "1 Ge at 2.36 Å, 1 K at 3.03 Å and 2 Tl at 3.20 and 3.52 Å", "Cl3": "1 Ge at 2.31 Å and 2 K at 3.37 and 3.94 Å"}, "shortest_distances_of_other_pairs_Å": {"Tl–Ge": 3.99}, "lowest_mixture_of_other_formulas": [{"formula": "KGeCl3", "space_group": "P2_1/m", "share_of_atoms": 0.5, "formation_energy_eV_per_atom": -1.544, "structure_is_by_analogy": true}, {"formula": "TlGeCl3", "space_group": "P2_1/m", "share_of_atoms": 0.5, "formation_energy_eV_per_atom": -1.101, "structure_is_from": "Alexandria"}], "energy_above_that_mixture_meV_per_atom": 34}, "notes_on_the_results": {"notes": ["DFT reaches this structure both by itself and after a learned potential has taken the relaxation's first steps. No distortion of lower symmetry was looked for, except any that an order of spins or orbitals brings, so the crystal may be unstable against one.", "The crystal's relaxation moved far from the starting structure.", "Through its 6 Cl, Tl shares edges with 2 Tl and 2 Ge, and corners with 2 Ge. Through its 3 Cl, Ge shares an edge with 1 Tl, and a corner with 1 Tl. That count leaves out K.", "No moments survive from a start with parallel spins.", "The band gap is indirect, from Γ to a point near k = (0.11, 1, −0.17). The least direct gap lies at a point near k = (0.13, 1, −0.16). Here k is in the reciprocal axes of the conventional cell."], "on_the_method": {"known_error": "On compounds with a large volume per atom in our tests, it missed measured formation enthalpies by 0.06 eV per atom and volumes by 1.7% on average. Its competing phases and elements may have used any of our builds. Put on one zero, their energies agreed within 0.13 meV per atom in nine of ten, but about one magnetic run in fifty ended in another state."}}, "run_times": {"relaxation_and_ground_state": ["The learned potential PET-MAD, first guess at the structure, which DFT may not use (20 atoms): 13 s on 4 vCPUs (AMD EPYC).", "Our DFT code, r²SCAN+rVV10 single point, 2 runs (20 atoms, spin-polarised): 7 s (18 k-points) and 11 s (16 k-points) on 16 vCPUs (AMD EPYC).", "Our DFT code, r²SCAN+rVV10 single point (20 atoms, 12 k-points): 13 s on 4 vCPUs (Intel Xeon).", "Our DFT code, r²SCAN+rVV10 relaxation, 5 runs (20 atoms): from 7 s (18 k-points, 2 steps) to 27 s (18 k-points, 10 steps) on 16 vCPUs (Intel Xeon), summing to 68 s.", "Our DFT code, r²SCAN+rVV10 single point with band energies, 4 runs (20 atoms, 18 k-points): from 10 s (bands at 38 k-points) to 21 s (bands at 20 k-points) on 16 vCPUs (Intel Xeon), summing to 57 s.", "Our DFT code, r²SCAN+rVV10+SOC single point with band energies, 2 runs (20 atoms, 12 k-points): 19 s (bands at 12 k-points) and 19 s (with a search for the band edges over many further k-points) on 16 vCPUs (Intel Xeon).", "Together these used 50 vCPU-minutes."]}}